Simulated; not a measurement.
{"formula": "BaTa6O16", "space_group": "Amm2", "property": "point defect", "of": {"defect": "O vacancy", "site": ["O", "2a", 0, 0, 0.1856]}, "method": {"name": "DD-RSH-CAM supercell at one k-point, with the atoms held where r²SCAN left them after a search in PBEsol, and corrected for its size", "program": "VASP 6.6.1, with our DFT code for the band gap and the permittivities, and pydefect 0.10.1 for the correction", "known_error": "Seven anion vacancies' levels were 0.2 eV from measured ones on average."}, "notes": ["The remaining notes are on the crystal's structure and ground state.", "The gap in r²SCAN is typically 20 to 30% too narrow, by our tests."], "caution": "Some of these results are doubtful; see the notes after them.", "values": {"host_band_gap_eV": 4.76, "stable_charges": [2, 1, 0], "further_charges_may_be_stable": true, "transition_levels": [{"charges": "+2/+1", "above_valence_band_eV": 4.27, "below_conduction_band_eV": 0.49}, {"charges": "+1/0", "above_valence_band_eV": null, "below_conduction_band_eV": null}]}, "structure": {"cell": {"a": 3.882, "b": 10.283, "c": 15.124}, "sites": [["Ba", "2a", 0, 0, -0.0001], ["Ta", "2b", 0.5, 0, 0.1943], ["Ta", "2b", 0.5, 0, 0.4074], ["Ta", "4e", 0.5, 0.1852, 0.5848], ["Ta", "4e", 0.5, 0.1858, 0.8334], ["O", "2a", 0, 0, 0.1856], ["O", "2a", 0, 0, 0.4032], ["O", "2b", 0.5, 0, 0.5427], ["O", "2b", 0.5, 0, 0.8777], ["O", "4d", 0, 0.1763, 0.8515], ["O", "4d", 0, 0.1908, 0.5812], ["O", "4e", 0.5, 0.1225, 0.2944], ["O", "4e", 0.5, 0.1269, 0.0951], ["O", "4e", 0.5, 0.1504, 0.7112], ["O", "4e", 0.5, 0.1983, 0.4473]], "relaxed_in": "r²SCAN", "starting_structure": "a calculated one from the Materials Project"}, "ground_state": {"method": "r²SCAN", "program": "our DFT code", "energy_above_hull_meV_per_atom": 7, "magnetic_order": "none"}, "notes_on_the_results": {"notes": ["By its imaginary polar vibration the perfect crystal would distort at 0 K, and these numbers are for the undistorted form.", "Charges from +2 to 0 were calculated, in a supercell of 69 atoms whose images lie 9.9 Å apart. There, at one mean-value k-point, away from Γ, VASP relaxed eight defect structures with PBEsol, and then, with r²SCAN, the best at each charge that the defect held. A relaxation stops, often at its first step in the second functional, once it is predicted to gain under 4 meV more in the first or 8 meV in the second, and that gain is counted. One that runs out of steps may have up to 50 meV left. The size correction (after Kumagai and Oba) uses a static permittivity taken as 49 to over 200 by axis. In our DFT code's perturbation theory with r²SCAN a polar vibration is imaginary, at 55i cm⁻¹, so the crystal has no static permittivity of its own, and that vibration is taken as real and very soft. Of three sites it is on the one that is lowest at a charge of +2, by 0.64 and 0.67 eV in PBEsol. Its other charges were started only there, and on another site its levels may differ. Of the ten sites that O has, only three were calculated.", "VASP then ran DD-RSH-CAM on two of the defect's structures and on the perfect cell, with the atoms held. Those are the states that were stable in r²SCAN or might become so, and the hybrid hasn't tested any other charge. The valence-band top is the perfect cell's highest level, moved by r²SCAN's step from its k-point to the true top, and the gap of 4.8 eV is DD-RSH-CAM's by our DFT code. These values leave out spin–orbit coupling, which narrows the ground state's gap by 0.02 eV. DD-RSH-CAM's share of exact exchange falls from 100% at short range to 20% at long range, which is the inverse of the crystal's electronic permittivity, and is half way between at 0.4 Å. Where a band edge is made of d levels whose shell isn't full, DD-RSH-CAM's gap can be far too wide: by 1 to 3 eV in the monoxides from MnO to NiO (Liu et al., 2020, J. Phys.: Condens. Matter 32, 015502). In our tests it is 0.7 eV too wide in TiO₂, whose shell is empty, and in LiCoO₂, whose cobalt has no moment, it is 6.5 eV where HSE06 gives 4.2.", "As the Fermi level rises through the gap, the defect's charge goes from +2 to +1, then 0. (+2/+1) lies 4.27 eV above the valence-band top and 0.49 eV below the conduction-band bottom. (+1/0) isn't settled: at a charge of 0, a further electron may well be held like the one before it, but this method can't show by how much. It isn't known whether the defect can turn negative.", "Counting from the valence-band top, the study from r²SCAN's energies, in HSE06's gap of 3.7 eV, has (+2/+1) at 3.37 eV; (+1/0) not settled. That puts (+2/+1) 0.32 eV below HSE06's conduction-band bottom. That study's energy at a charge of +1 isn't plain r²SCAN's, whose self-interaction tends to spread a carrier. The trapped electron's energy is taken from its orbital, as calculated in the same structure without that carrier. Not all of that study's levels are settled.", "At a charge of +2, its 2 nearest Ta (at first 1.95 Å away) move about 0.15 Å outwards. At a charge of +1, with one unpaired electron and 60% of the atoms' spin on two Ta, its 2 nearest Ta (at first 1.95 Å away) move about 0.05 Å outwards.", "At a charge of +2, DD-RSH-CAM leaves a force of 0.8 eV/Å, net of any in the perfect cell, on an atom, so that state might gain up to some tenths of an eV by relaxing. With self-interaction taken out, the study in r²SCAN traps an electron 0.32 eV from the conduction-band bottom, at a charge of +1. Methods can differ by half an eV or more on such a carrier, even on one structure."]}, "run_times": {"this_property": ["Our DFT code, r²SCAN DFPT permittivity and Born charges with their ground state (23 atoms, 40 k-points, further k-points of its own for the field's response): 34 s on 16 vCPUs (AMD EPYC).", "Our DFT code, RPA@r²SCAN dielectric matrix at one q-point with its ground state (23 atoms, 2 k-points, 1,259 empty bands, 150 eV screening cutoff): 37 s on 16 vCPUs (AMD EPYC).", "Our DFT code, DD-RSH-CAM single point (23 atoms, 54 k-points): 2.4 min on 16 vCPUs (AMD EPYC).", "Our DFT code, DD-RSH-CAM's screened stand-in single point with band energies (23 atoms, 54 k-points, bands at 3 k-points): 3.3 min on 16 vCPUs (AMD EPYC).", "Our DFT code, r²SCAN single point (23 atoms, 40 k-points): 15 s on 4 vCPUs (AMD EPYC).", "Our DFT code, HSE06 single point with band energies (23 atoms, 54 k-points, bands at 3 k-points): 2.7 min on 16 vCPUs (AMD EPYC).", "Our DFT code, r²SCAN single point with band energies (23 atoms, 64 k-points, bands at 4 k-points): 16 s on 4 vCPUs (AMD EPYC).", "Our DFT code, r²SCAN DFPT Γ-point phonons, permittivity and Born charges with their ground state (23 atoms, 40 k-points, further k-points of its own for the field's response): 78 s on 16 vCPUs (AMD EPYC).", "pydefect, finite-size charge corrections, 11 runs: 2 to 9 s each on 4 vCPUs, summing to 35 s.", "Its runs, timed or not, include those on the perfect crystal, and the semilocal search for the defect's structures."]}}